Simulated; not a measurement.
{"formula": "Ba3Ti20O40", "space_group": "C2/m", "property": "band gap and magnetic moments under pressure", "method": {"name": "r²SCAN+U (U = 1.4 eV on Ti), from cells of slightly less and more volume with the shape and atoms relaxed, at 0 K", "program": "dft", "known_error": "In our tests of r²SCAN on nine mostly stiff crystals without moments, the gap's dE/d ln V was on average 1.0 eV from the measured one and its dE/dP 7 meV per GPa, though a soft crystal's error per GPa can be many times that, and those tests say nothing of a magnet's slopes."}, "notes": ["The remaining notes are on the crystal's structure and ground state.", "r²SCAN+U can choose the wrong magnetic order, or give one to a crystal that really has none.", "A U can give moments to a compound with one d electron that really has none, as it does the metal SrVO₃, and VO₂, whose ions really pair."], "caution": "Some of these results are doubtful; see the notes after them.", "structure": {"cell": {"a": 14.188, "b": 14.857, "c": 9.963, "beta": 133.18}, "sites": [["Ba", "2a", 0, 0, 0], ["Ba", "4g", 0, 0.3632, 0], ["Ti", "4i", 0.1529, 0, 0.4926], ["Ti", "4i", 0.3449, 0, 0.1854], ["Ti", "8j", 0.139, 0.2027, 0.4613], ["Ti", "8j", 0.1444, 0.4036, 0.4761], ["Ti", "8j", 0.1618, 0.0963, 0.816], ["Ti", "8j", 0.1732, 0.3014, 0.8198], ["O", "4i", 0.0332, 0, 0.7202], ["O", "4i", 0.3004, 0, 0.9467], ["O", "4i", 0.347, 0, 0.3825], ["O", "4i", 0.3434, 0, 0.6556], ["O", "8j", 0.0383, 0.3921, 0.7251], ["O", "8j", 0.0412, 0.2012, 0.7169], ["O", "8j", 0.1533, 0.2981, 0.6112], ["O", "8j", 0.1539, 0.1007, 0.6132], ["O", "8j", 0.1607, 0.2975, 0.3559], ["O", "8j", 0.1625, 0.098, 0.363], ["O", "8j", 0.2078, 0.2995, 0.057], ["O", "8j", 0.204, 0.101, 0.0527]], "relaxed_in": "r²SCAN+U (U = 1.4 eV on Ti)", "starting_structure": "a calculated one from the Materials Project"}, "values": {"gap_slope_with_pressure_meV_per_GPa": null, "gap_slope_with_log_volume_eV": null, "least_direct_gap_slope_with_log_volume_eV": null, "log_moment_slope_with_log_volume": null, "hydrostatic_bulk_modulus_GPa": null}, "ground_state": {"method": "r²SCAN+U", "program": "dft", "energy_above_hull_meV_per_atom": 0, "band_gap_eV": 0.71, "magnetic_order": "ferrimagnetic", "kind_of_order_is_decided_in_this_method": false}, "notes_on_the_results": {"notes": ["Under pressure the cell's shape doesn't follow smoothly, so the numbers that follow may be far off, and don't count as results. With 2% less and more volume (steps of 0.02 in ln V), and the shape and atoms relaxed, in the same magnetic order, the pressure changes by +2.60 and −2.51 GPa, which is a bulk modulus of 128 GPa. Each 1% of volume changes a by 0.58%, b by 0.25% and c by 0.75%, and the angles too. The r²SCAN+U gap changes by −22 meV when squeezed and by +6 meV when stretched. Those make no single slope. The squeezed side alone gives a dE/d ln V of 1.10 eV and the stretched side 0.31, and neither counts as a result. The least direct gap is given no slope, since the cell folds the bands of a smaller one. The integral of the spin density's size, which is 0.10 μB per atom, changes by −0.56% when squeezed and by +0.59% when stretched, so d ln m/d ln V is 0.29. The net moment doesn't change.", "Its elastic constants didn't settle whether the structure is mechanically stable, and these results are for it with its symmetry kept.", "The remaining notes are on the crystal's structure and ground state.", "The magnetic order is undecided, since the lowest states are too close to rank with confidence."]}, "run_times": {"this_property": ["r²SCAN+U relaxation in a fixed cell, 9 runs (63 atoms, 60 k-points, spin-polarised): from 3.5 min (7 steps) to 6.7 min (8 steps) on 16 vCPUs (AMD EPYC), summing to 48 min.", "r²SCAN+U single point with band energies, 3 runs (63 atoms, 60 k-points, spin-polarised): from 2.4 min (bands at 46 k-points) to 3.1 min (bands at 49 k-points) on 16 vCPUs (AMD EPYC), summing to 8.1 min.", "Together these used 15 vCPU-hours."]}}